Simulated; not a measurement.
{"material": "amorphous Si₀.₉Ti₀.₁O₁.₂₂N₀.₅₂ on 4H-SiC", "family": "amorphous insulators on GaN and silicon carbide", "design": {"channel": "4H-SiC", "host": "Si", "guest": "Ti", "share": 0.1, "nitrogen": 0.3}, "what": "one periodic stack of amorphous Si₀.₉Ti₀.₁O₁.₂₂N₀.₅₂ and 4H-SiC(0001), with two interfaces", "formula": "Ti4C120H24N24O56Si156", "method": "Quenched from the melt with the learned potential PET-MAD, and partly relaxed in r²SCAN with the channel's inner planes held. The barriers use this stack's line-up, HSE06 edges for the channel, and dielectric-dependent PBE0 edges for the vibrating glass. The channel is two mirrored halves, whose backs are capped with hydrogen and face each other across a gap.", "check_against_measurements": {"summary": "Barriers for holes were compared with 18 photoemission values from three groups, mostly of simple oxides on GaN. A change of insulator within one group's values was 0.63 eV off, against 1.03 eV for predicting no change, but among the metal oxides alone it was hardly better than predicting no change. Barriers for electrons failed the same check (1.6 eV off, no better than no change), and oxynitrides, the interface's own dipole and the other properties are unchecked.", "properties": {"barrier for holes": {"bar": "missed, with an error in a change of 0.63 eV, where 0.5 was allowed and predicting no change gives 1.03", "least_change_taken_as_resolved": "0.65 eV"}}, "failed": {"barrier for electrons": "an error in a change of 1.63 eV, against a bar of 0.50 and 1.60 for predicting no change"}}, "known_limit": "Against 12 measured cases on GaN and SiC, ten of this method's conduction edges were within about 0.8 eV, as often high as low. MgO's was about 3 eV too low, and that of an oxide of Al and Ti 1.5 eV too high. So a change in the barrier for electrons between insulators was no better than predicting none.", "caveats": ["By our own rule, a cell is partly crystallised if its cations' strongest Bragg peak is over half a perfect crystal's. Glassy ones have 0.15 to 0.4 of it, and some lie between.", "The hybrid's gaps of these glasses can miss those of real films by about 2 eV either way. Silica's is 9.9 eV against a measured 8.9 (Afanas'ev and Stesmans, 2000), and MgO's barriers on GaN are 2.3 eV for holes and 0.1 for electrons, against a measured 1.2 and 2.8 (Supardan and colleagues, 2019)."], "against_photoemission": "This very pair wasn't compared. In the check's SiO₂ on 4H-SiC, the insulator's conduction edge over the channel's valence edge is 0.13 eV above one group's measured value, and the barrier for holes is 0.88 eV above one group's measured value. Nitrogen moves the valence edge, and this design may miss by another amount.", "quench_ps": 13.8, "partly_crystallised": false, "strongest_bragg_peak_of_the_cations": 0.206, "barriers_ev": {"electrons": 1.476, "holes": 1.722}, "r2scan_gap_at_one_k_point_ev": 1.299, "largest_force_left_ev_angstrom": 0.072, "structure_from_learned_potential": {"lattice_angstrom": [[9.228, 5.328, 0.0], [-9.228, 5.328, 0.0], [0.0, 0.0, 44.616]], "sites_fractional": [["Si", 0.0079, 0.5083, 0.6163], ["Si", 0.1681, 0.8348, 0.6134], ["Si", 0.9986, 0.0028, 0.6126], ["Si", 0.1701, 0.3411, 0.6129], ["Si", 0.3382, 0.6693, 0.6118], ["Si", 0.3247, 0.1651, 0.615], ["Si", 0.5, 0.4995, 0.6126], ["Si", 0.6693, 0.8378, 0.6135], ["Si", 0.5059, 0.0029, 0.6131], ["Si", 0.6602, 0.3326, 0.6163], ["Si", 0.8341, 0.6737, 0.6158], ["Si", 0.8394, 0.1815, 0.6174], ["C", 0.1699, 0.67, 0.5998], ["C", 0.3355, 0.0031, 0.6011], ["C", 0.1645, 0.1693, 0.5997], ["C", 0.3362, 0.5025, 0.5981], ["C", 0.5032, 0.8364, 0.5992], ["C", 0.4967, 0.3305, 0.6003], ["C", 0.6678, 0.669, 0.6001], ["C", 0.8336, 0.0088, 0.6008], ["C", 0.6712, 0.1733, 0.6012], ["C", 0.8338, 0.503, 0.6037], ["C", 0.0008, 0.8349, 0.5997], ["C", 0.0026, 0.3404, 0.6005], ["Si", 0.1666, 0.6666, 0.5576], ["Si", 0.3337, 0.0008, 0.558], ["Si", 0.1664, 0.1672, 0.5575], ["Si", 0.3337, 0.5001, 0.5568], ["Si", 0.5008, 0.8337, 0.5572], ["Si", 0.4994, 0.3322, 0.5579], ["Si", 0.6671, 0.6671, 0.5578], ["Si", 0.8333, 0.0026, 0.5581], ["Si", 0.6683, 0.1683, 0.5583], ["Si", 0.8333, 0.5004, 0.5591], ["Si", 0.9997, 0.833, 0.5576], ["Si", 0.9999, 0.3344, 0.5581], ["C", 0.1667, 0.5, 0.5438], ["C", 0.3333, 0.8333, 0.5438], ["C", 0.1667, 1.0, 0.5438], ["C", 0.3333, 0.3333, 0.5438], ["C", 0.5, 0.6667, 0.5438], ["C", 0.5, 0.1667, 0.5438], ["C", 0.6667, 0.5, 0.5438], ["C", 0.8333, 0.8333, 0.5438], ["C", 0.6667, 1.0, 0.5438], ["C", 0.8333, 0.3333, 0.5438], ["C", 0.0, 0.6667, 0.5438], ["C", 0.0, 0.1667, 0.5438], ["Si", 0.1667, 0.5, 0.5014], ["Si", 0.3333, 0.8333, 0.5014], ["Si", 0.1667, 1.0, 0.5014], ["Si", 0.3333, 0.3333, 0.5014], ["Si", 0.5, 0.6667, 0.5014], ["Si", 0.5, 0.1667, 0.5014], ["Si", 0.6667, 0.5, 0.5014], ["Si", 0.8333, 0.8333, 0.5014], ["Si", 0.6667, 1.0, 0.5014], ["Si", 0.8333, 0.3333, 0.5014], ["Si", 0.0, 0.6667, 0.5014], ["Si", 0.0, 0.1667, 0.5014], ["C", 0.1667, 0.6667, 0.4872], ["C", 0.3333, 0.0, 0.4872], ["C", 0.1667, 0.1667, 0.4872], ["C", 0.3333, 0.5, 0.4872], ["C", 0.5, 0.8333, 0.4872], ["C", 0.5, 0.3333, 0.4872], ["C", 0.6667, 0.6667, 0.4872], ["C", 0.8333, 0.0, 0.4872], ["C", 0.6667, 0.1667, 0.4872], ["C", 0.8333, 0.5, 0.4872], ["C", 0.0, 0.8333, 0.4872], ["C", 0.0, 0.3333, 0.4872], ["Si", 0.1667, 0.6667, 0.4449], ["Si", 0.3333, 0.0, 0.4449], ["Si", 0.1667, 0.1667, 0.4449], ["Si", 0.3333, 0.5, 0.4449], ["Si", 0.5, 0.8333, 0.4449], ["Si", 0.5, 0.3333, 0.4449], ["Si", 0.6667, 0.6667, 0.4449], ["Si", 0.8333, 0.0, 0.4449], ["Si", 0.6667, 0.1667, 0.4449], ["Si", 0.8333, 0.5, 0.4449], ["Si", 0.0, 0.8333, 0.4449], ["Si", 0.0, 0.3333, 0.4449], ["C", 1.0, 0.5, 0.4309], ["C", 0.1667, 0.8333, 0.4309], ["C", 0.0, 0.0, 0.4309], ["C", 0.1667, 0.3333, 0.4309], ["C", 0.3333, 0.6667, 0.4309], ["C", 0.3333, 0.1667, 0.4309], ["C", 0.5, 0.5, 0.4309], ["C", 0.6667, 0.8333, 0.4309], ["C", 0.5, 1.0, 0.4309], ["C", 0.6667, 0.3333, 0.4309], ["C", 0.8333, 0.6667, 0.4309], ["C", 0.8333, 0.1667, 0.4309], ["Si", 1.0, 0.5, 0.3885], ["Si", 0.1667, 0.8333, 0.3885], ["Si", 0.0, 0.0, 0.3885], ["Si", 0.1667, 0.3333, 0.3885], ["Si", 0.3333, 0.6667, 0.3885], ["Si", 0.3333, 0.1667, 0.3885], ["Si", 0.5, 0.5, 0.3885], ["Si", 0.6667, 0.8333, 0.3885], ["Si", 0.5, 1.0, 0.3885], ["Si", 0.6667, 0.3333, 0.3885], ["Si", 0.8333, 0.6667, 0.3885], ["Si", 0.8333, 0.1667, 0.3885], ["C", 0.1667, 0.6667, 0.3743], ["C", 0.3333, 0.0, 0.3743], ["C", 0.1667, 0.1667, 0.3743], ["C", 0.3333, 0.5, 0.3743], ["C", 0.5, 0.8333, 0.3743], ["C", 0.5, 0.3333, 0.3743], ["C", 0.6667, 0.6667, 0.3743], ["C", 0.8333, 0.0, 0.3743], ["C", 0.6667, 0.1667, 0.3743], ["C", 0.8333, 0.5, 0.3743], ["C", 0.0, 0.8333, 0.3743], ["C", 0.0, 0.3333, 0.3743], ["H", 0.1667, 0.6667, 0.3504], ["H", 0.3333, 0.0, 0.3504], ["H", 0.1667, 0.1667, 0.3504], ["H", 0.3333, 0.5, 0.3504], ["H", 0.5, 0.8333, 0.3504], ["H", 0.5, 0.3333, 0.3504], ["H", 0.6667, 0.6667, 0.3504], ["H", 0.8333, 0.0, 0.3504], ["H", 0.6667, 0.1667, 0.3504], ["H", 0.8333, 0.5, 0.3504], ["H", 0.0, 0.8333, 0.3504], ["H", 0.0, 0.3333, 0.3504], ["Si", 0.997, 0.4999, 0.0015], ["Si", 0.1685, 0.8319, 0.9989], ["Si", 0.9957, 0.9965, 0.9986], ["Si", 0.17, 0.3362, 0.995], ["Si", 0.3294, 0.6682, 0.9997], ["Si", 0.3348, 0.1681, 0.9997], ["Si", 0.5004, 0.5051, 0.0012], ["Si", 0.6647, 0.8343, 0.9995], ["Si", 0.5013, 0.0061, 1.0], ["Si", 0.6644, 0.3356, 0.0023], ["Si", 0.8308, 0.6675, 0.0003], ["Si", 0.8329, 0.1725, 0.999], ["C", 0.1644, 0.6666, 0.0143], ["C", 0.3319, 0.0003, 0.0139], ["C", 0.165, 0.1674, 0.0108], ["C", 0.3302, 0.5006, 0.0134], ["C", 0.4983, 0.8359, 0.0128], ["C", 0.4977, 0.336, 0.0147], ["C", 0.6666, 0.6697, 0.0148], ["C", 0.8321, 0.0033, 0.0128], ["C", 0.6674, 0.1688, 0.0152], ["C", 0.8317, 0.5022, 0.015], ["C", 0.0015, 0.8336, 0.0131], ["C", 0.0037, 0.3342, 0.0128], ["Si", 0.1664, 0.6667, 0.0566], ["Si", 0.3328, 0.9999, 0.0563], ["Si", 0.1662, 0.1672, 0.0552], ["Si", 0.3317, 0.4995, 0.056], ["Si", 0.4999, 0.8339, 0.056], ["Si", 0.4995, 0.3338, 0.0568], ["Si", 0.6667, 0.6673, 0.0567], ["Si", 0.8331, 0.0009, 0.0558], ["Si", 0.667, 0.1666, 0.0569], ["Si", 0.833, 0.5006, 0.057], ["Si", 0.0006, 0.8335, 0.056], ["Si", 0.0015, 0.3332, 0.0558], ["C", 0.1667, 0.5, 0.0704], ["C", 0.3333, 0.8333, 0.0704], ["C", 0.1667, 1.0, 0.0704], ["C", 0.3333, 0.3333, 0.0704], ["C", 0.5, 0.6667, 0.0704], ["C", 0.5, 0.1667, 0.0704], ["C", 0.6667, 0.5, 0.0704], ["C", 0.8333, 0.8333, 0.0704], ["C", 0.6667, 1.0, 0.0704], ["C", 0.8333, 0.3333, 0.0704], ["C", 0.0, 0.6667, 0.0704], ["C", 0.0, 0.1667, 0.0704], ["Si", 0.1667, 0.5, 0.1129], ["Si", 0.3333, 0.8333, 0.1129], ["Si", 0.1667, 1.0, 0.1129], ["Si", 0.3333, 0.3333, 0.1129], ["Si", 0.5, 0.6667, 0.1129], ["Si", 0.5, 0.1667, 0.1129], ["Si", 0.6667, 0.5, 0.1129], ["Si", 0.8333, 0.8333, 0.1129], ["Si", 0.6667, 1.0, 0.1129], ["Si", 0.8333, 0.3333, 0.1129], ["Si", 0.0, 0.6667, 0.1129], ["Si", 0.0, 0.1667, 0.1129], ["C", 0.1667, 0.6667, 0.127], ["C", 0.3333, 0.0, 0.127], ["C", 0.1667, 0.1667, 0.127], ["C", 0.3333, 0.5, 0.127], ["C", 0.5, 0.8333, 0.127], ["C", 0.5, 0.3333, 0.127], ["C", 0.6667, 0.6667, 0.127], ["C", 0.8333, 0.0, 0.127], ["C", 0.6667, 0.1667, 0.127], ["C", 0.8333, 0.5, 0.127], ["C", 0.0, 0.8333, 0.127], ["C", 0.0, 0.3333, 0.127], ["Si", 0.1667, 0.6667, 0.1693], ["Si", 0.3333, 0.0, 0.1693], ["Si", 0.1667, 0.1667, 0.1693], ["Si", 0.3333, 0.5, 0.1693], ["Si", 0.5, 0.8333, 0.1693], ["Si", 0.5, 0.3333, 0.1693], ["Si", 0.6667, 0.6667, 0.1693], ["Si", 0.8333, 0.0, 0.1693], ["Si", 0.6667, 0.1667, 0.1693], ["Si", 0.8333, 0.5, 0.1693], ["Si", 0.0, 0.8333, 0.1693], ["Si", 0.0, 0.3333, 0.1693], ["C", 1.0, 0.5, 0.1833], ["C", 0.1667, 0.8333, 0.1833], ["C", 0.0, 0.0, 0.1833], ["C", 0.1667, 0.3333, 0.1833], ["C", 0.3333, 0.6667, 0.1833], ["C", 0.3333, 0.1667, 0.1833], ["C", 0.5, 0.5, 0.1833], ["C", 0.6667, 0.8333, 0.1833], ["C", 0.5, 1.0, 0.1833], ["C", 0.6667, 0.3333, 0.1833], ["C", 0.8333, 0.6667, 0.1833], ["C", 0.8333, 0.1667, 0.1833], ["Si", 1.0, 0.5, 0.2257], ["Si", 0.1667, 0.8333, 0.2257], ["Si", 0.0, 0.0, 0.2257], ["Si", 0.1667, 0.3333, 0.2257], ["Si", 0.3333, 0.6667, 0.2257], ["Si", 0.3333, 0.1667, 0.2257], ["Si", 0.5, 0.5, 0.2257], ["Si", 0.6667, 0.8333, 0.2257], ["Si", 0.5, 1.0, 0.2257], ["Si", 0.6667, 0.3333, 0.2257], ["Si", 0.8333, 0.6667, 0.2257], ["Si", 0.8333, 0.1667, 0.2257], ["C", 0.1667, 0.6667, 0.2399], ["C", 0.3333, 0.0, 0.2399], ["C", 0.1667, 0.1667, 0.2399], ["C", 0.3333, 0.5, 0.2399], ["C", 0.5, 0.8333, 0.2399], ["C", 0.5, 0.3333, 0.2399], ["C", 0.6667, 0.6667, 0.2399], ["C", 0.8333, 0.0, 0.2399], ["C", 0.6667, 0.1667, 0.2399], ["C", 0.8333, 0.5, 0.2399], ["C", 0.0, 0.8333, 0.2399], ["C", 0.0, 0.3333, 0.2399], ["H", 0.1667, 0.6667, 0.2639], ["H", 0.3333, 0.0, 0.2639], ["H", 0.1667, 0.1667, 0.2639], ["H", 0.3333, 0.5, 0.2639], ["H", 0.5, 0.8333, 0.2639], ["H", 0.5, 0.3333, 0.2639], ["H", 0.6667, 0.6667, 0.2639], ["H", 0.8333, 0.0, 0.2639], ["H", 0.6667, 0.1667, 0.2639], ["H", 0.8333, 0.5, 0.2639], ["H", 0.0, 0.8333, 0.2639], ["H", 0.0, 0.3333, 0.2639], ["O", 0.4209, 0.5779, 0.9135], ["Si", 0.2412, 0.7371, 0.9389], ["O", 0.12, 0.9414, 0.6958], ["N", 0.1929, 0.6976, 0.7001], ["N", 0.478, 0.4757, 0.651], ["O", 0.2066, 0.1001, 0.8023], ["O", 0.6635, 0.8263, 0.7537], ["O", 0.67, 0.8298, 0.9629], ["N", 0.8279, 0.3933, 0.9138], ["O", 0.4612, 0.5171, 0.8559], ["O", 0.8667, 0.6547, 0.851], ["N", 0.5178, 0.1997, 0.9119], ["Si", 0.8505, 0.4962, 0.8485], ["Si", 0.446, 0.4687, 0.8913], ["Ti", 0.3537, 0.0769, 0.8852], ["N", 0.6543, 0.9148, 0.8922], ["O", 0.9883, 0.499, 0.8636], ["O", 0.5957, 0.4703, 0.9001], ["Si", 0.0356, 0.2786, 0.6749], ["Si", 0.827, 0.3635, 0.7748], ["O", 0.6816, 0.2046, 0.7741], ["Si", 0.2056, 0.8563, 0.6851], ["N", 0.6265, 0.3125, 0.6555], ["Si", 0.322, 0.8272, 0.771], ["O", 0.5043, 0.0326, 0.9634], ["O", 0.0351, 0.1201, 0.9108], ["Si", 0.5026, 0.1373, 0.7788], ["Si", 0.2938, 0.247, 0.7815], ["Si", 0.7519, 0.2911, 0.6785], ["N", 0.0586, 0.391, 0.7038], ["Ti", 0.0347, 0.2751, 0.741], ["O", 0.9037, 0.7247, 0.7879], ["Si", 0.4969, 0.5035, 0.7164], ["O", 0.1909, 0.2618, 0.757], ["O", 0.4874, 0.0214, 0.8702], ["O", 0.3412, 0.8093, 0.8059], ["O", 0.8404, 0.4627, 0.8104], ["O", 0.1149, 0.6302, 0.9156], ["O", 0.8446, 0.0799, 0.7375], ["Si", 0.8005, 0.543, 0.7229], ["O", 0.8168, 0.8654, 0.7015], ["N", 0.3062, 0.1695, 0.6544], ["N", 0.3895, 0.5667, 0.7003], ["N", 0.6501, 0.1506, 0.7024], ["Si", 0.8242, 0.3487, 0.9507], ["O", 0.3423, 0.1896, 0.8562], ["N", 0.8537, 0.4593, 0.6974], ["O", 0.8348, 0.7037, 0.6526], ["N", 0.1811, 0.368, 0.6513], ["O", 0.0754, 0.3749, 0.9032], ["Si", 0.6604, 0.3568, 0.8981], ["Si", 0.0353, 0.9808, 0.8962], ["O", 0.6904, 0.8416, 0.6502], ["Si", 0.3618, 0.5317, 0.948], ["O", 0.2575, 0.9264, 0.8468], ["N", 0.8773, 0.8152, 0.9027], ["Si", 0.631, 0.8693, 0.8554], ["Si", 0.5071, 0.1784, 0.9494], ["O", 0.3649, 0.9906, 0.6901], ["O", 0.169, 0.8284, 0.6497], ["O", 0.4929, 0.5212, 0.9647], ["Si", 0.502, 0.6846, 0.7664], ["Si", 0.3002, 0.075, 0.8281], ["O", 0.9724, 0.9707, 0.9622], ["Si", 0.8261, 0.9175, 0.7361], ["O", 0.0808, 0.1698, 0.694], ["Si", 0.8591, 0.7943, 0.8642], ["N", 0.3582, 0.7011, 0.7528], ["Si", 0.7756, 0.5604, 0.7912], ["Si", 0.4683, 0.3201, 0.667], ["O", 0.3624, 0.1744, 0.9633], ["Si", 0.4853, 0.521, 0.82], ["Si", 0.3474, 0.5148, 0.6636], ["O", 0.7231, 0.7897, 0.8463], ["O", 0.7011, 0.3686, 0.8621], ["Ti", 0.6256, 0.0223, 0.7354], ["N", 0.8631, 0.2293, 0.6572], ["O", 0.9441, 0.6998, 0.7286], ["O", 0.1851, 0.9884, 0.9058], ["O", 0.1834, 0.8162, 0.9622], ["N", 0.6626, 0.3257, 0.9638], ["N", 0.2033, 0.3593, 0.9548], ["N", 0.3193, 0.6585, 0.9607], ["Si", 0.3576, 0.7046, 0.7138], ["O", 0.0324, 0.5306, 0.6527], ["O", 0.3657, 0.8551, 0.9162], ["Si", 0.1384, 0.0758, 0.6743], ["O", 0.6358, 0.5259, 0.81], ["O", 0.4927, 0.5392, 0.7518], ["O", 0.4993, 0.6622, 0.8022], ["O", 0.6718, 0.5709, 0.711], ["N", 0.4561, 0.9893, 0.7567], ["O", 0.1674, 0.8251, 0.7639], ["Si", 0.832, 0.8478, 0.6659], ["Si", 0.1477, 0.2875, 0.9187], ["N", 0.4558, 0.0907, 0.8141], ["N", 0.9905, 0.9934, 0.6509], ["O", 0.6129, 0.9603, 0.8278], ["O", 0.8341, 0.2047, 0.9621], ["O", 0.9698, 0.4858, 0.9652], ["N", 0.9753, 0.3633, 0.7661], ["O", 0.8222, 0.6752, 0.9636], ["O", 0.3562, 0.6589, 0.6481], ["O", 0.0061, 0.9554, 0.8593], ["O", 0.296, 0.3202, 0.9002], ["Si", 0.0049, 0.4772, 0.8996], ["O", 0.4397, 0.3396, 0.7026], ["Si", 0.488, 0.8897, 0.8912], ["Si", 0.5172, 1.0, 0.6841], ["Si", 0.0394, 0.5305, 0.6899], ["N", 0.5135, 0.8696, 0.7063], ["O", 0.4331, 0.2373, 0.7674], ["O", 0.4299, 0.7836, 0.8592], ["Ti", 0.8176, 0.8209, 0.9428], ["Si", 0.4377, 0.9312, 0.8334], ["N", 0.7657, 0.471, 0.7588], ["Si", 0.007, 0.8004, 0.7584], ["O", 0.3533, 0.3797, 0.8052], ["O", 0.9675, 0.9282, 0.7522], ["O", 0.5314, 0.994, 0.6487]]}, "structure_after_r2scan": {"lattice_angstrom": [[9.228, 5.328, 0.0], [-9.228, 5.328, 0.0], [0.0, 0.0, 44.616]], "sites_fractional": [["Si", 0.0065, 0.5049, 0.6165], ["Si", 0.1676, 0.8311, 0.6136], ["Si", 0.9979, 0.9988, 0.6128], ["Si", 0.169, 0.3377, 0.613], ["Si", 0.3379, 0.666, 0.6122], ["Si", 0.3238, 0.161, 0.615], ["Si", 0.4997, 0.4961, 0.6128], ["Si", 0.6687, 0.8346, 0.6137], ["Si", 0.505, 0.9992, 0.6133], ["Si", 0.6596, 0.3288, 0.6163], ["Si", 0.8336, 0.6704, 0.6157], ["Si", 0.8384, 0.1769, 0.6174], ["C", 0.1695, 0.6668, 0.6001], ["C", 0.335, 0.9996, 0.6011], ["C", 0.1638, 0.1664, 0.5998], ["C", 0.3357, 0.4996, 0.5983], ["C", 0.5025, 0.8333, 0.5993], ["C", 0.4963, 0.3276, 0.6003], ["C", 0.6669, 0.666, 0.6002], ["C", 0.8332, 0.0051, 0.6008], ["C", 0.67, 0.1696, 0.6012], ["C", 0.833, 0.5, 0.6038], ["C", 0.0008, 0.8321, 0.5997], ["C", 0.0016, 0.3374, 0.6006], ["Si", 0.1667, 0.6661, 0.5578], ["Si", 0.3337, 0.0002, 0.5581], ["Si", 0.1661, 0.1666, 0.5576], ["Si", 0.3336, 0.4997, 0.5569], ["Si", 0.5007, 0.8331, 0.5573], ["Si", 0.4992, 0.3316, 0.5579], ["Si", 0.6667, 0.6665, 0.5579], ["Si", 0.8332, 0.0019, 0.5582], ["Si", 0.6682, 0.1677, 0.5584], ["Si", 0.8332, 0.4999, 0.5592], ["Si", 0.9998, 0.8325, 0.5577], ["Si", 0.9998, 0.3338, 0.5582], ["C", 0.1667, 0.5, 0.5438], ["C", 0.3333, 0.8333, 0.5438], ["C", 0.1667, 1.0, 0.5438], ["C", 0.3333, 0.3333, 0.5438], ["C", 0.5, 0.6667, 0.5438], ["C", 0.5, 0.1667, 0.5438], ["C", 0.6667, 0.5, 0.5438], ["C", 0.8333, 0.8333, 0.5438], ["C", 0.6667, 1.0, 0.5438], ["C", 0.8333, 0.3333, 0.5438], ["C", 0.0, 0.6667, 0.5438], ["C", 0.0, 0.1667, 0.5438], ["Si", 0.1667, 0.5, 0.5014], ["Si", 0.3333, 0.8333, 0.5014], ["Si", 0.1667, 1.0, 0.5014], ["Si", 0.3333, 0.3333, 0.5014], ["Si", 0.5, 0.6667, 0.5014], ["Si", 0.5, 0.1667, 0.5014], ["Si", 0.6667, 0.5, 0.5014], ["Si", 0.8333, 0.8333, 0.5014], ["Si", 0.6667, 1.0, 0.5014], ["Si", 0.8333, 0.3333, 0.5014], ["Si", 0.0, 0.6667, 0.5014], ["Si", 0.0, 0.1667, 0.5014], ["C", 0.1667, 0.6667, 0.4872], ["C", 0.3333, 0.0, 0.4872], ["C", 0.1667, 0.1667, 0.4872], ["C", 0.3333, 0.5, 0.4872], ["C", 0.5, 0.8333, 0.4872], ["C", 0.5, 0.3333, 0.4872], ["C", 0.6667, 0.6667, 0.4872], ["C", 0.8333, 0.0, 0.4872], ["C", 0.6667, 0.1667, 0.4872], ["C", 0.8333, 0.5, 0.4872], ["C", 0.0, 0.8333, 0.4872], ["C", 0.0, 0.3333, 0.4872], ["Si", 0.1667, 0.6667, 0.4449], ["Si", 0.3333, 0.0, 0.4449], ["Si", 0.1667, 0.1667, 0.4449], ["Si", 0.3333, 0.5, 0.4449], ["Si", 0.5, 0.8333, 0.4449], ["Si", 0.5, 0.3333, 0.4449], ["Si", 0.6667, 0.6667, 0.4449], ["Si", 0.8333, 0.0, 0.4449], ["Si", 0.6667, 0.1667, 0.4449], ["Si", 0.8333, 0.5, 0.4449], ["Si", 0.0, 0.8333, 0.4449], ["Si", 0.0, 0.3333, 0.4449], ["C", 1.0, 0.5, 0.4309], ["C", 0.1667, 0.8333, 0.4309], ["C", 0.0, 0.0, 0.4309], ["C", 0.1667, 0.3333, 0.4309], ["C", 0.3333, 0.6667, 0.4309], ["C", 0.3333, 0.1667, 0.4309], ["C", 0.5, 0.5, 0.4309], ["C", 0.6667, 0.8333, 0.4309], ["C", 0.5, 1.0, 0.4309], ["C", 0.6667, 0.3333, 0.4309], ["C", 0.8333, 0.6667, 0.4309], ["C", 0.8333, 0.1667, 0.4309], ["Si", 1.0, 0.5, 0.3885], ["Si", 0.1667, 0.8333, 0.3885], ["Si", 0.0, 0.0, 0.3885], ["Si", 0.1667, 0.3333, 0.3885], ["Si", 0.3333, 0.6667, 0.3885], ["Si", 0.3333, 0.1667, 0.3885], ["Si", 0.5, 0.5, 0.3885], ["Si", 0.6667, 0.8333, 0.3885], ["Si", 0.5, 1.0, 0.3885], ["Si", 0.6667, 0.3333, 0.3885], ["Si", 0.8333, 0.6667, 0.3885], ["Si", 0.8333, 0.1667, 0.3885], ["C", 0.1667, 0.6667, 0.3743], ["C", 0.3333, 0.0, 0.3743], ["C", 0.1667, 0.1667, 0.3743], ["C", 0.3333, 0.5, 0.3743], ["C", 0.5, 0.8333, 0.3743], ["C", 0.5, 0.3333, 0.3743], ["C", 0.6667, 0.6667, 0.3743], ["C", 0.8333, 0.0, 0.3743], ["C", 0.6667, 0.1667, 0.3743], ["C", 0.8333, 0.5, 0.3743], ["C", 0.0, 0.8333, 0.3743], ["C", 0.0, 0.3333, 0.3743], ["H", 0.1667, 0.6667, 0.3504], ["H", 0.3333, 0.0, 0.3504], ["H", 0.1667, 0.1667, 0.3504], ["H", 0.3333, 0.5, 0.3504], ["H", 0.5, 0.8333, 0.3504], ["H", 0.5, 0.3333, 0.3504], ["H", 0.6667, 0.6667, 0.3504], ["H", 0.8333, 0.0, 0.3504], ["H", 0.6667, 0.1667, 0.3504], ["H", 0.8333, 0.5, 0.3504], ["H", 0.0, 0.8333, 0.3504], ["H", 0.0, 0.3333, 0.3504], ["Si", 0.996, 0.4978, 0.0017], ["Si", 0.168, 0.8292, 0.9989], ["Si", 0.9949, 0.9942, 0.9988], ["Si", 0.1689, 0.3332, 0.9955], ["Si", 0.3288, 0.6653, 0.9998], ["Si", 0.3343, 0.1661, 0.9998], ["Si", 0.4997, 0.5032, 0.0013], ["Si", 0.6644, 0.8326, 0.9995], ["Si", 0.5004, 0.0038, 0.0003], ["Si", 0.6638, 0.3338, 0.0025], ["Si", 0.8302, 0.6658, 0.0005], ["Si", 0.8322, 0.1705, 0.9994], ["C", 0.1638, 0.6643, 0.0143], ["C", 0.3308, 0.9982, 0.014], ["C", 0.1644, 0.1649, 0.011], ["C", 0.3298, 0.4986, 0.0136], ["C", 0.4976, 0.8338, 0.0128], ["C", 0.4972, 0.3346, 0.0147], ["C", 0.6659, 0.6679, 0.015], ["C", 0.8318, 0.0018, 0.0129], ["C", 0.6665, 0.1668, 0.0154], ["C", 0.8311, 0.5007, 0.0152], ["C", 0.0014, 0.8318, 0.0132], ["C", 0.003, 0.3327, 0.0131], ["Si", 0.1662, 0.6662, 0.0565], ["Si", 0.3324, 0.9993, 0.0562], ["Si", 0.166, 0.1666, 0.0552], ["Si", 0.3316, 0.4991, 0.056], ["Si", 0.4997, 0.8335, 0.0559], ["Si", 0.4995, 0.3336, 0.0567], ["Si", 0.6666, 0.6669, 0.0567], ["Si", 0.8329, 0.0006, 0.0558], ["Si", 0.6668, 0.1662, 0.0569], ["Si", 0.8327, 0.5004, 0.0569], ["Si", 0.0007, 0.8331, 0.0559], ["Si", 0.0015, 0.3329, 0.0558], ["C", 0.1667, 0.5, 0.0704], ["C", 0.3333, 0.8333, 0.0704], ["C", 0.1667, 1.0, 0.0704], ["C", 0.3333, 0.3333, 0.0704], ["C", 0.5, 0.6667, 0.0704], ["C", 0.5, 0.1667, 0.0704], ["C", 0.6667, 0.5, 0.0704], ["C", 0.8333, 0.8333, 0.0704], ["C", 0.6667, 1.0, 0.0704], ["C", 0.8333, 0.3333, 0.0704], ["C", 0.0, 0.6667, 0.0704], ["C", 0.0, 0.1667, 0.0704], ["Si", 0.1667, 0.5, 0.1129], ["Si", 0.3333, 0.8333, 0.1129], ["Si", 0.1667, 1.0, 0.1129], ["Si", 0.3333, 0.3333, 0.1129], ["Si", 0.5, 0.6667, 0.1129], ["Si", 0.5, 0.1667, 0.1129], ["Si", 0.6667, 0.5, 0.1129], ["Si", 0.8333, 0.8333, 0.1129], ["Si", 0.6667, 1.0, 0.1129], ["Si", 0.8333, 0.3333, 0.1129], ["Si", 0.0, 0.6667, 0.1129], ["Si", 0.0, 0.1667, 0.1129], ["C", 0.1667, 0.6667, 0.127], ["C", 0.3333, 0.0, 0.127], ["C", 0.1667, 0.1667, 0.127], ["C", 0.3333, 0.5, 0.127], ["C", 0.5, 0.8333, 0.127], ["C", 0.5, 0.3333, 0.127], ["C", 0.6667, 0.6667, 0.127], ["C", 0.8333, 0.0, 0.127], ["C", 0.6667, 0.1667, 0.127], ["C", 0.8333, 0.5, 0.127], ["C", 0.0, 0.8333, 0.127], ["C", 0.0, 0.3333, 0.127], ["Si", 0.1667, 0.6667, 0.1693], ["Si", 0.3333, 0.0, 0.1693], ["Si", 0.1667, 0.1667, 0.1693], ["Si", 0.3333, 0.5, 0.1693], ["Si", 0.5, 0.8333, 0.1693], ["Si", 0.5, 0.3333, 0.1693], ["Si", 0.6667, 0.6667, 0.1693], ["Si", 0.8333, 0.0, 0.1693], ["Si", 0.6667, 0.1667, 0.1693], ["Si", 0.8333, 0.5, 0.1693], ["Si", 0.0, 0.8333, 0.1693], ["Si", 0.0, 0.3333, 0.1693], ["C", 1.0, 0.5, 0.1833], ["C", 0.1667, 0.8333, 0.1833], ["C", 0.0, 0.0, 0.1833], ["C", 0.1667, 0.3333, 0.1833], ["C", 0.3333, 0.6667, 0.1833], ["C", 0.3333, 0.1667, 0.1833], ["C", 0.5, 0.5, 0.1833], ["C", 0.6667, 0.8333, 0.1833], ["C", 0.5, 1.0, 0.1833], ["C", 0.6667, 0.3333, 0.1833], ["C", 0.8333, 0.6667, 0.1833], ["C", 0.8333, 0.1667, 0.1833], ["Si", 1.0, 0.5, 0.2257], ["Si", 0.1667, 0.8333, 0.2257], ["Si", 0.0, 0.0, 0.2257], ["Si", 0.1667, 0.3333, 0.2257], ["Si", 0.3333, 0.6667, 0.2257], ["Si", 0.3333, 0.1667, 0.2257], ["Si", 0.5, 0.5, 0.2257], ["Si", 0.6667, 0.8333, 0.2257], ["Si", 0.5, 1.0, 0.2257], ["Si", 0.6667, 0.3333, 0.2257], ["Si", 0.8333, 0.6667, 0.2257], ["Si", 0.8333, 0.1667, 0.2257], ["C", 0.1667, 0.6667, 0.2399], ["C", 0.3333, 0.0, 0.2399], ["C", 0.1667, 0.1667, 0.2399], ["C", 0.3333, 0.5, 0.2399], ["C", 0.5, 0.8333, 0.2399], ["C", 0.5, 0.3333, 0.2399], ["C", 0.6667, 0.6667, 0.2399], ["C", 0.8333, 0.0, 0.2399], ["C", 0.6667, 0.1667, 0.2399], ["C", 0.8333, 0.5, 0.2399], ["C", 0.0, 0.8333, 0.2399], ["C", 0.0, 0.3333, 0.2399], ["H", 0.1667, 0.6667, 0.2639], ["H", 0.3333, 0.0, 0.2639], ["H", 0.1667, 0.1667, 0.2639], ["H", 0.3333, 0.5, 0.2639], ["H", 0.5, 0.8333, 0.2639], ["H", 0.5, 0.3333, 0.2639], ["H", 0.6667, 0.6667, 0.2639], ["H", 0.8333, 0.0, 0.2639], ["H", 0.6667, 0.1667, 0.2639], ["H", 0.8333, 0.5, 0.2639], ["H", 0.0, 0.8333, 0.2639], ["H", 0.0, 0.3333, 0.2639], ["O", 0.4177, 0.5691, 0.9133], ["Si", 0.2387, 0.7299, 0.939], ["O", 0.1193, 0.9343, 0.6961], ["N", 0.1907, 0.6887, 0.7002], ["N", 0.4765, 0.4684, 0.6512], ["O", 0.2052, 0.0828, 0.8035], ["O", 0.6603, 0.8082, 0.7538], ["O", 0.6698, 0.8271, 0.963], ["N", 0.8275, 0.3881, 0.914], ["O", 0.4582, 0.5051, 0.8559], ["O", 0.8674, 0.6421, 0.8514], ["N", 0.5188, 0.1924, 0.9123], ["Si", 0.85, 0.4833, 0.8486], ["Si", 0.4435, 0.4594, 0.8913], ["Ti", 0.3552, 0.0605, 0.8865], ["N", 0.6518, 0.8946, 0.8927], ["O", 0.9877, 0.4854, 0.8636], ["O", 0.5939, 0.4622, 0.9001], ["Si", 0.0352, 0.2718, 0.6752], ["Si", 0.8246, 0.3492, 0.7751], ["O", 0.6795, 0.1903, 0.7741], ["Si", 0.2038, 0.848, 0.6853], ["N", 0.6244, 0.3049, 0.6556], ["Si", 0.3201, 0.8134, 0.7716], ["O", 0.5026, 0.0293, 0.9638], ["O", 0.0366, 0.1091, 0.9107], ["Si", 0.5003, 0.1229, 0.7795], ["Si", 0.2886, 0.229, 0.7823], ["Si", 0.7494, 0.2812, 0.6786], ["N", 0.0567, 0.3818, 0.7044], ["Ti", 0.0325, 0.2619, 0.7413], ["O", 0.899, 0.7084, 0.7885], ["Si", 0.4947, 0.4928, 0.7167], ["O", 0.1834, 0.2411, 0.7579], ["O", 0.4921, 0.01, 0.8711], ["O", 0.3411, 0.7954, 0.8064], ["O", 0.8376, 0.4474, 0.8107], ["O", 0.1147, 0.622, 0.9153], ["O", 0.8408, 0.0655, 0.7381], ["Si", 0.7979, 0.5306, 0.7235], ["O", 0.8156, 0.854, 0.7018], ["N", 0.3044, 0.1632, 0.6546], ["N", 0.3884, 0.5577, 0.7005], ["N", 0.6487, 0.1402, 0.7026], ["Si", 0.8232, 0.3446, 0.9509], ["O", 0.3415, 0.1716, 0.8576], ["N", 0.8507, 0.448, 0.6979], ["O", 0.8328, 0.6983, 0.6526], ["N", 0.1801, 0.3625, 0.6515], ["O", 0.0711, 0.3633, 0.9042], ["Si", 0.6595, 0.3495, 0.8982], ["Si", 0.0369, 0.9692, 0.8964], ["O", 0.6902, 0.8382, 0.6504], ["Si", 0.3592, 0.5248, 0.9479], ["O", 0.2616, 0.9106, 0.8475], ["N", 0.8784, 0.806, 0.9031], ["Si", 0.6301, 0.853, 0.8559], ["Si", 0.5072, 0.1752, 0.9498], ["O", 0.3634, 0.9814, 0.6904], ["O", 0.1663, 0.8229, 0.6499], ["O", 0.4914, 0.5185, 0.9649], ["Si", 0.4978, 0.6693, 0.7666], ["Si", 0.3009, 0.0594, 0.8291], ["O", 0.9702, 0.9672, 0.9625], ["Si", 0.8228, 0.9031, 0.7365], ["O", 0.0811, 0.1629, 0.6942], ["Si", 0.8606, 0.7822, 0.8647], ["N", 0.3549, 0.6876, 0.7531], ["Si", 0.7711, 0.544, 0.7917], ["Si", 0.4672, 0.3129, 0.667], ["O", 0.3631, 0.1725, 0.9635], ["Si", 0.4807, 0.5048, 0.8201], ["Si", 0.3463, 0.5077, 0.6637], ["O", 0.7245, 0.7765, 0.8467], ["O", 0.6995, 0.3576, 0.8622], ["Ti", 0.6242, 0.0132, 0.7357], ["N", 0.8623, 0.2225, 0.6574], ["O", 0.9431, 0.6861, 0.7294], ["O", 0.185, 0.9749, 0.9067], ["O", 0.1828, 0.8106, 0.9622], ["N", 0.6622, 0.3224, 0.964], ["N", 0.2029, 0.3521, 0.9552], ["N", 0.3158, 0.6511, 0.9607], ["Si", 0.3553, 0.695, 0.7141], ["O", 0.0292, 0.5238, 0.653], ["O", 0.3649, 0.8485, 0.9163], ["Si", 0.1373, 0.068, 0.6745], ["O", 0.6311, 0.5081, 0.8105], ["O", 0.4845, 0.5218, 0.7521], ["O", 0.4961, 0.6465, 0.8024], ["O", 0.6702, 0.5614, 0.7124], ["N", 0.4548, 0.9752, 0.7576], ["O", 0.1647, 0.8116, 0.7651], ["Si", 0.8308, 0.842, 0.666], ["Si", 0.1461, 0.2773, 0.9191], ["N", 0.4572, 0.077, 0.815], ["N", 0.9888, 0.9879, 0.6512], ["O", 0.6119, 0.9432, 0.8282], ["O", 0.8337, 0.2017, 0.9626], ["O", 0.9679, 0.4823, 0.9654], ["N", 0.9725, 0.346, 0.7668], ["O", 0.8212, 0.6729, 0.9639], ["O", 0.357, 0.6531, 0.6485], ["O", 0.01, 0.9417, 0.8594], ["O", 0.2939, 0.3115, 0.9003], ["Si", 0.0039, 0.4677, 0.8997], ["O", 0.4392, 0.3305, 0.7027], ["Si", 0.4881, 0.8754, 0.8918], ["Si", 0.5155, 0.9906, 0.6843], ["Si", 0.0365, 0.5205, 0.6902], ["N", 0.5114, 0.8605, 0.7067], ["O", 0.4291, 0.2212, 0.7683], ["O", 0.4282, 0.7698, 0.8598], ["Ti", 0.8167, 0.8173, 0.943], ["Si", 0.4372, 0.9156, 0.8342], ["N", 0.7627, 0.4559, 0.7592], ["Si", 0.0042, 0.7862, 0.7593], ["O", 0.3477, 0.3627, 0.8058], ["O", 0.9628, 0.9125, 0.7529], ["O", 0.5305, 0.9883, 0.6488]]}, "definitions": "The barrier for holes is the channel's valence edge less the insulator's, and that for electrons is the insulator's conduction edge less the channel's. By our own rule, the glass's valence edge passes over one filled level for every 20 anions, which in oxides usually puts it 0.2 to 0.7 eV under the highest, and with nitrogen can put it further. Its conduction edge passes over up to as many empty levels that are spread over fewer than ten atoms.", "run_times": ["r²SCAN and HSE06 on the channel's crystal (8 atoms): 8 s on 16 vCPUs (Intel Xeon).", "melt, quench and vibrations of the glass with PET-MAD, 6 runs (115 atoms): 1,601 to 1,998 s each on 4 vCPUs (Intel Xeon).", "r²SCAN relaxation of the glass in the DFT code, 6 runs (115 atoms): 264 to 386 s each on 16 vCPUs (Intel Xeon).", "levels of the glass in the DFT code, once with HSE06 and twice with dielectric-dependent PBE0, 6 runs (115 atoms): 275 to 444 s each on 16 vCPUs (Intel Xeon).", "melt and quench of the insulator on the channel with PET-MAD, 10 runs (288 atoms): 692 to 4,522 s each on 16 vCPUs (AMD EPYC, Intel Xeon).", "r²SCAN relaxation of the stack in the DFT code, 10 runs (384 atoms): 198 to 765 s each on 16 vCPUs (Intel Xeon)."]}